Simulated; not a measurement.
{"formula": "Y4AlGe3", "space_group": "Pmm2", "property": "relaxed structure and formation energy", "method": {"name": "r²SCAN", "program": "dft", "known_error": "On alloys and other crystals with few anions or none in our tests, it missed measured formation enthalpies by 0.05 eV per atom and volumes by 1.5% on average. Its competing phases and elements may have used any of our builds. Put on one zero, their energies agreed within 0.13 meV per atom in nine of ten, but about one magnetic run in fifty ended in another state."}, "notes": ["A learned potential took the relaxation's first steps, and DFT finished it. No distortion of lower symmetry was looked for, except any that an order of spins or orbitals brings, so the crystal may be unstable against one.", "The hull is built from a list of measured and predicted phases of these elements, in the same method. Most of those were relaxed by a learned potential and then loosely by DFT, which in a few left the potential's cell as it was.", "In our tests the cohesive energies of 22 transition metals missed by 0.4 eV per atom on average, and a compound carries its elements' errors in proportion.", "The states at the Fermi level are averaged over about 0.1 eV.", "A label such as Y1 counts that element's sites, in the structure's order.", "The formation energy is relative to hcp Y (ferromagnetic in r²SCAN, unlike the real metal; the moments lower that metal by about 40 meV per Y atom), fcc Al and diamond Ge.", "Our list of phases has no other structure of this formula, so none was compared."], "values": {"formation_energy_eV_per_atom": -0.886, "energy_above_hull_meV_per_atom": 33, "cohesive_energy_eV_per_atom": 4.85, "band_gap_eV": 0.0, "states_at_fermi_level_per_eV_per_atom": 0.55, "unenhanced_sommerfeld_coefficient_mJ_per_K2_per_mol_of_atoms": 1.28, "density_g_per_cm3": 5.36, "volume_Å3_per_atom": 23.28, "magnetic_order": "none", "dimensions_of_bonding": 3, "is_polar": true, "nearest_neighbours_Å": {"Al–Ge": 2.6, "Ge–Ge": 2.68, "Y–Ge": 2.96}, "neighbours": {"Y1": "6 Ge (4 at 3.00 and 2 at 3.24 Å), 1 Al at 3.13 Å and 6 Y (2 at 3.58 and 4 at 3.79 Å)", "Y2": "5 Ge (1 at 2.96 and 4 at 3.01 Å), 2 Al at 3.18 Å and 6 Y (2 at 3.65 and 4 at 3.79 Å)", "Y3": "7 Ge (4 at 2.99, 1 at 3.04 and 2 at 3.21 Å) and 6 Y (2 at 3.58 and 4 at 3.79 Å)", "Y4": "3 Ge (1 at 3.00 and 2 at 3.24 Å), 4 Al at 3.03 Å and 6 Y (2 at 3.65 and 4 at 3.79 Å)", "Al": "2 Ge at 2.60 Å (100° apart) and 7 Y (4 at 3.03, 1 at 3.13 and 2 at 3.18 Å)", "Ge1 and Ge3": "2 Ge at 2.68 Å (96° apart) and 7 Y at 2.96 to 3.24 Å", "Ge2": "2 Al at 2.60 Å (100° apart) and 7 Y (4 at 3.01, 1 at 3.04 and 2 at 3.24 Å)"}, "shortest_distances_of_other_pairs_Å": {"Al–Al": 3.97}, "lowest_mixture_of_other_formulas": [{"formula": "Y4Ge3", "space_group": "I-43d", "share_of_atoms": 0.438, "formation_energy_eV_per_atom": -1.013, "structure_is_by_analogy": true}, {"formula": "YGe", "space_group": "Cmcm", "share_of_atoms": 0.375, "formation_energy_eV_per_atom": -0.977, "structure_is_from": "the Materials Project"}, {"formula": "YAl2", "space_group": "Fd-3m", "share_of_atoms": 0.188, "formation_energy_eV_per_atom": -0.581, "structure_is_from": "the Materials Project"}], "energy_above_that_mixture_meV_per_atom": 33}, "structure": {"cell": {"a": 3.975, "b": 4.33, "c": 10.819}, "sites": [["Y", "1a", 0, 0, 0], ["Y", "1b", 0, 0.5, 0.4962], ["Y", "1c", 0.5, 0, 0.2755], ["Y", "1d", 0.5, 0.5, 0.7794], ["Al", "1a", 0, 0, 0.7111], ["Ge", "1b", 0, 0.5, 0.2228], ["Ge", "1c", 0.5, 0, 0.5564], ["Ge", "1d", 0.5, 0.5, 0.0564]], "relaxed_in": "r²SCAN", "before_relaxation": {"source": "a guess, made by putting other elements into a structure that a learned potential had relaxed, and scaling its cell", "space_group": "Pmm2", "cell": {"a": 3.993, "b": 4.331, "c": 10.833}, "sites": [["Y", "1a", 0, 0, 0], ["Y", "1b", 0, 0.5, 0.4983], ["Y", "1c", 0.5, 0, 0.2754], ["Y", "1d", 0.5, 0.5, 0.7768], ["Al", "1a", 0, 0, 0.7172], ["Ge", "1b", 0, 0.5, 0.2229], ["Ge", "1c", 0.5, 0, 0.5572], ["Ge", "1d", 0.5, 0.5, 0.0537]]}}, "notes_on_the_results": {"notes": ["No lower state came from starting with parallel or opposed spins."]}, "run_times": {"relaxation_and_ground_state": ["The learned potential PET-MAD, first guess at the structure, which DFT may not use (8 atoms): 13 s on 4 vCPUs (Intel Xeon).", "r²SCAN single point, 11 runs (8 atoms): from 15 s (60 k-points, spin-polarised) to 66 s (160 k-points, spin-polarised, light settings) on 4 vCPUs (AMD EPYC), summing to 7.5 min.", "r²SCAN relaxation, 2 runs (8 atoms): 11 s (210 k-points, 5 steps) and 18 s (486 k-points, 4 steps) on 16 vCPUs (Intel Xeon).", "r²SCAN single point with band energies (8 atoms, 240 k-points, bands at 216 k-points): 15 s on 16 vCPUs (Intel Xeon).", "Together these used 42 vCPU-minutes."]}}